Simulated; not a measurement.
{"formula": "BaPtAl9", "space_group": "P6_3/mmc", "property": "electric field gradients and quadrupole couplings", "method": {"name": "r²SCAN", "program": "dft", "known_error": "These runs use's own PAW data, which differ from the ground state's."}, "notes": ["The gradients are for atoms at rest. Vzz is the tensor's principal value of largest size. A coupling is the size of eQVzz/h, for the isotope's tabulated quadrupole moment Q (Stone, IAEA, INDC(NDS)-0833, 2021). A site's number counts its element's sites in the structure's order.", "Spin–orbit coupling is left out, which can move the gradients at and beside Pt. In our tests it moved some heavy elements' by next to nothing, and Bi's in Bi₂Se₃ by over half.", "We haven't compared a gradient at Pt with measurement, so the known error doesn't cover it."], "caution": "Some of these results are doubtful; see the notes after them.", "structure": {"cell": {"a": 7.657, "c": 8.309}, "sites": [["Ba", "2b", 0, 0, 0.25], ["Pt", "2c", "1/3", "2/3", 0.25], ["Al", "6h", 0.5271, 0.0542, 0.25], ["Al", "12k", 0.2101, 0.4202, 0.007]], "relaxed_in": "r²SCAN", "starting_structure": "a guess, made by putting other elements into another crystal's structure, and relaxing or resizing it with learned potentials"}, "values": {"sites": {"Ba": {"Vzz_1e21_V_per_m2": -1.96, "asymmetry": 0.0, "isotope": "137Ba", "quadrupole_coupling_size_MHz": 11.2, "highest_NQR_line_MHz": 5.6}, "Pt": {"Vzz_1e21_V_per_m2": -3.31, "asymmetry": 0.0, "Vzz_axis": "along c"}, "Al1": {"Vzz_1e21_V_per_m2": 2.22, "asymmetry": 0.16, "isotope": "27Al", "quadrupole_coupling_size_MHz": 7.88, "highest_NQR_line_MHz": 2.35}, "Al2": {"Vzz_1e21_V_per_m2": 0.92, "asymmetry": 0.96, "isotope": "27Al", "quadrupole_coupling_size_MHz": 3.26, "highest_NQR_line_MHz": 0.867}}}, "ground_state": {"method": "r²SCAN", "program": "dft", "energy_above_hull_meV_per_atom": 7, "magnetic_order": "none"}, "notes_on_the_results": {"notes": ["By Löwdin's projections in the DFT code, Pt's d orbitals hold 8.97 electrons, and dxy + dx²−y² − (dxz + dyz)/2 − dz² is +0.05, with z along the axis of Vzz. These counts move charge from anions to cations, so they compare only between sites with like neighbours, and to about 0.03 electron. A positive imbalance makes Vzz more positive, but uneven p orbitals, which aren't counted, often outweigh it.", "The gradient at Pt is what is left of large parts that cancel.", "At Ba, Al1 and Al2, a coarser mesh of k-points may change the gradient by up to a quarter, or by 0.04 × 10²¹ V/m² where it is small.", "Where the asymmetry is near 1, Vzz's sign and axis say little."]}, "run_times": {"this_property": ["r²SCAN single point with electric field gradients (22 atoms, 648 k-points): 2.4 min on 4 vCPUs (Intel Xeon).", "r²SCAN single point with electric field gradients on a coarser k-mesh as a check (22 atoms, 294 k-points): 45 s on 4 vCPUs (Intel Xeon).", "r²SCAN single point (22 atoms, 294 k-points): 13 s on 16 vCPUs (AMD EPYC).", "Together these used 16 vCPU-minutes."]}}